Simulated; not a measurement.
{"formula": "HgSe", "space_group": "F-43m", "property": "sound speeds, the Debye temperature, and rough estimates of the thermal conductivity", "method": {"name": "Christoffel's equation for sound, starting from the crystal as relaxed in AM05", "program": "VASP 6.6.1", "run_in": "AM05", "by_quantity": ["Debye temperature, longitudinal speed of sound, transverse speed of sound: AM05, from the elastic constants"], "in_general": "The elastic constants, from strained cells in the ground state's own method, give the speeds and the Debye temperature. Cahill's model gives the conductivity of a glass, and Slack's formula a rough one for the crystal, with no scattering calculated and the anharmonicity guessed from Poisson's ratio. In our test on 51 measured crystals, with r²SCAN's elastic constants, Slack's was typically off by a factor of 2.6, either way. The ground state's own program gives the stresses. Our own scripts fit the elastic constants to them, and apply the published formulas."}, "structure": {"cell": {"a": 6.158}, "sites": [["Hg", "4a", 0, 0, 0], ["Se", "4c", 0.25, 0.25, 0.25]], "relaxed_in": "AM05", "starting_structure": "a measured one from the Crystallography Open Database"}, "values": {"longitudinal_sound_speed_of_a_polycrystal_in_km/s": 2.95, "shear_sound_speed_of_a_polycrystal_in_km/s": 1.4, "Debye_mean_of_the_sound_speeds_in_km/s": 1.55, "highest_sound_speed_in_any_direction_in_km/s": 3.17, "lowest_sound_speed_in_any_direction_in_km/s": 1.02, "acoustic_impedance_of_a_polycrystal_in_MRayl": 23.4, "Debye_temperature_from_the_elastic_constants_in_K": 150, "least_lattice_thermal_conductivity_at_300_K_by_Cahill's_model_in_W/(m_K)": 0.33, "lattice_thermal_conductivity_at_300_K_by_Slack's_formula_in_W/(m_K)": null}, "notes_on_the_results": {"notes": ["Sound, from the elastic constants by VASP's AM05: in a polycrystal 2.95 km/s lengthwise and 1.40 in shear, from a bulk modulus of 48.3 GPa, a shear modulus of 15.6 GPa and a density of 7.95 g/cm³. Its acoustic impedance is 23.4 MRayl.", "The three waves' speeds in km/s are 2.73, 1.73 and 1.73 along a. Over all directions they range from 1.02 to 3.17.", "Debye temperature: 150 K, from a mean speed of 1.55 km/s, which is over the single crystal's directions and weights the slowest waves most.", "Cahill's model gives 0.33 W/(m K) at 300 K for the conductivity that its lattice would have as a glass, which is roughly the least that it could have.", "In AM05 it is a metal, whose electrons carry and scatter heat, so Slack's estimate is left out."]}, "run_times": {"this_calculation": ["The learned potential PET-OMat, finite-difference Hessian to precondition DFT's relaxation, 2 runs (2 atoms): 9 s each on 4 vCPUs (AMD EPYC).", "VASP, AM05 relaxation in a fixed cell for the elastic constants, 2 runs (2 atoms, 19×19×19 k-mesh, 3 steps): 5.9 to 8.3 min each on 16 vCPUs (AMD EPYC).", "Together these used 3.8 vCPU-hours."]}}